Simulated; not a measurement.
{"formula": "La4InAl3", "space_group": "R-3m", "property": "orbital make-up of the electronic states", "method": {"name": "r²SCAN, with Löwdin's projections of the states", "program": "our DFT code", "known_error": "In our tests on 61 crystals, our DFT code and VASP agreed within 0.05 eV on a centre and 1 point on a share nine times in ten, but another choice of orbitals often changes a share by 10 to 60% of itself, and typically moves a centre by 0.1 eV, or by 0.3 for an early metal's d and 0.7 for a metal's p."}, "notes": ["Our DFT code projects the states on free atoms' orbitals, made orthogonal by Löwdin's method, and our own script averages over energy, so counts and shares are approximate.", "A shell's centre is the mean energy of the middle 80% of its filled states, over all its element's atoms, and its marks are the means around their 10% and 90% points. Its count includes its share of the bonds, so a formally empty shell has one too.", "Energies are from the Fermi level, and states are counted down to −12 eV, or −17 for La 5d, In 5s, In 5p and Al 3p. A shell may have gaps between its marks, so its centre is a mean and needn't be a level. Weight in a distant band can pull a mark far out, and the centre too.", "Densities of states are of both spins, and are converged to about 5%, except beside narrow peaks and in dips. Those at the Fermi level are averaged over about 0.1 eV, so beside a steep edge they take in its tail.", "The rest of the states lies in shells that aren't named, such as most elements' outer s, or in no orbital, as between the atoms. Most metals' empty p shells aren't projected on, so their neighbours' counts and shares take in part of that weight.", "The d shell of La is wide enough to take in part of the neighbours' states, so its weight in the filled states and at the Fermi level can be too high.", "The f shell of La is empty in the free atom, so its count is mixed in from other states, and its weight in the filled states and at the Fermi level depends much on the projection.", "These states are calculated without spin–orbit coupling, which would split In 5p."], "structure": {"cell": {"a": 5.447, "c": 26.709}, "sites": [["La", "6c", 0, 0, 0.1276], ["La", "6c", 0, 0, 0.3777], ["In", "3a", 0, 0, 0], ["Al", "3b", 0, 0, 0.5], ["Al", "6c", 0, 0, 0.2514]], "relaxed_in": "r²SCAN", "starting_structure": "a calculated one from the Alexandria database"}, "values": {"filled_shells": {"La 5d": {"electrons_per_atom": 2.3, "centre_eV": -1.83, "lower_mark_eV": -4.9, "upper_mark_eV": -0.3}, "La 4f": {"electrons_per_atom": 0.1, "centre_eV": -0.99, "lower_mark_eV": -3.1, "upper_mark_eV": -0.2}, "In 5s": {"electrons_per_atom": 1.2, "centre_eV": -5.41, "lower_mark_eV": -6.2, "upper_mark_eV": -3.5}, "In 5p": {"electrons_per_atom": 1.9, "centre_eV": -1.55, "lower_mark_eV": -3.8, "upper_mark_eV": -0.5}, "Al 3p": {"electrons_per_atom": 1.9, "centre_eV": -1.45, "lower_mark_eV": -3.3, "upper_mark_eV": -0.4}}, "states_at_the_fermi_level_per_eV_per_atom": 0.31, "mean_states_per_eV_per_atom_in_ranges_from_the_fermi_level": {"−1.5 to 0 eV": 0.76, "−0.3 to 0 eV": 0.49, "0 to 0.3 eV": 0.27, "0 to 1.5 eV": 1.12}, "shares_at_the_fermi_level_percent": {"La 5d": 59, "Al 3p": 20, "La 4f": 8, "In 5p": 5, "In 5s": 1, "the rest": 7}, "states_at_the_fermi_level_per_eV_per_atom_of_its_element": {"La 5d": 0.37, "La 4f": 0.051, "In 5s": 0.036, "In 5p": 0.12, "Al 3p": 0.17}}, "ground_state": {"method": "r²SCAN", "program": "our DFT code", "energy_above_hull_meV_per_atom": 76, "magnetic_order": "none"}, "notes_on_the_results": {"notes": ["Within 1.5 eV of the Fermi level the density of states, per eV and atom and averaged over about 0.1 eV, is highest (2.12) at +0.85 eV. Within 1.5 eV of the Fermi level it is lowest (0.27) at +0.20 eV."]}, "run_times": {"this_property": ["Our DFT code, r²SCAN single point with density of states (8 atoms, 8×8×8 k-mesh, 14×14×14 k-mesh for the density of states): 25 s on 16 vCPUs (AMD EPYC)."]}}